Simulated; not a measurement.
{"formula": "LaNiGaN", "space_group": "P4/nmm", "property": "electric field gradients and quadrupole couplings", "method": {"name": "r²SCAN", "program": "our DFT code", "known_error": "In our tests on 74 crystals, 83 quadrupole couplings of various elements lay typically 10% from the measured ones, and within 25% four times in five, though small ones can be far off."}, "notes": ["The gradients are for atoms at rest. Vzz is the tensor's principal value of largest size. A coupling is the size of eQVzz/h, for the isotope's tabulated quadrupole moment Q (Stone, IAEA, INDC(NDS)-0833, 2021).", "The gradient at Ni is less sure than the known error says. In our repeats of gradients over 0.3 × 10²¹ V/m² that passed our other checks, our DFT code's and VASP's sizes differed by over a quarter at 17 of 48 sites of Ni and 12 of 44 of Ir, against 4% of all others."], "caution": "Some of these results are doubtful; see the notes after them.", "structure": {"origin_choice": 2, "cell": {"a": 3.787, "c": 8.998}, "sites": [["La", "2c", 0.25, 0.25, 0.3536], ["Ni", "2a", 0.75, 0.25, 0], ["Ga", "2c", 0.25, 0.25, 0.8434], ["N", "2c", 0.25, 0.25, 0.6237]], "relaxed_in": "r²SCAN", "starting_structure": "a guess, made by putting other elements into a known structure and scaling its cell"}, "values": {"sites": {"La": {"Vzz_1e21_V_per_m2": 1.58, "asymmetry": 0.0, "isotope": "139La", "quadrupole_coupling_size_MHz": 7.86, "highest_NQR_line_MHz": 1.68}, "Ni": {"Vzz_1e21_V_per_m2": -0.35, "asymmetry": 0.0, "isotope": "61Ni", "quadrupole_coupling_size_MHz": 1.36, "highest_NQR_line_MHz": 0.682}, "Ga": {"Vzz_1e21_V_per_m2": -5.6, "asymmetry": 0.0, "Vzz_axis": "along c (towards a neighbouring N)", "isotope": "69Ga", "quadrupole_coupling_size_MHz": 23.1, "highest_NQR_line_MHz": 11.6}, "N": {"Vzz_1e21_V_per_m2": 1.5, "asymmetry": 0.0, "isotope": "14N", "quadrupole_coupling_size_MHz": 0.74, "highest_NQR_line_MHz": 0.555}}}, "ground_state": {"method": "r²SCAN", "program": "our DFT code", "energy_above_hull_meV_per_atom": 50, "magnetic_order": "none"}, "notes_on_the_results": {"notes": ["By Löwdin's projections, Ga's p orbital along the axis of Vzz holds 0.72 electrons, and the two across it 0.78 each on average. These counts move charge from anions to cations, so they compare only between sites with like neighbours, and to about 0.03 electron. In our tests an imbalance of under 0.2 electron followed the gradient poorly.", "At La, Ni and N, a coarser mesh of k-points may change the gradient by up to a quarter, or by 0.04 × 10²¹ V/m² where it is small.", "The remaining notes are on the crystal's structure and ground state.", "The crystal's relaxation moved far from the starting structure."]}, "run_times": {"this_property": ["Our DFT code, r²SCAN single point with electric field gradients (8 atoms, 3,072 k-points): 18 s on 16 vCPUs (AMD EPYC).", "Our DFT code, r²SCAN single point with electric field gradients (8 atoms, 1,440 k-points): 28 s on 4 vCPUs (AMD EPYC).", "Our DFT code, r²SCAN single point (8 atoms, 648 k-points): 21 s on 4 vCPUs (AMD EPYC).", "Together these used 8.1 vCPU-minutes."]}}